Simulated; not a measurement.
{"formula": "Cs2Au2Hg", "space_group": "C2/c", "property": "Bader charges", "method": {"name": "r²SCAN, with Bader's analysis of the density", "program": "our DFT code", "known_error": "In our tests on over 100 crystals, our DFT code's and VASP's mean charges of an element differed by 0.01 e in the median, and by about 0.3 e at most, in perchlorates, where our DFT code's match a calculation with all the electrons."}, "notes": ["A Bader charge is not an oxidation state: in a salt it's usually smaller, and in an alloy it also counts how the atoms share the space.", "Our own script averages the atoms' charges, and gives any maximum of the density on a bond between two like atoms of a non-metal or metalloid to those atoms.", "The values leave out spin–orbit coupling.", "The remaining notes are on the crystal's structure and ground state.", "In an intermetallic compound, boride, carbide or silicide of a transition metal, the gap in r²SCAN can be too wide as well as too narrow."], "values": {"mean_charges_e": {"Cs": 0.75, "Au": -0.64, "Hg": -0.22}, "mean_basin_volumes_Å3": {"Cs": 37.0, "Au": 35.3, "Hg": 37.8}}, "structure": {"cell": {"a": 12.162, "b": 6.654, "c": 9.507, "beta": 108.49}, "sites": [["Cs", "8f", 0.1467, 0.1443, 0.14], ["Au", "8f", 0.1447, 0.3613, 0.478], ["Hg", "4e", 0, 0.6396, 0.25]], "relaxed_in": "r²SCAN", "starting_structure": "a calculated one from the Alexandria database"}, "ground_state": {"method": "r²SCAN", "program": "our DFT code", "energy_above_hull_meV_per_atom": 23, "magnetic_order": "none"}, "run_times": {"this_property": ["Our DFT code, r²SCAN single point with Bader charges (10 atoms, 108 k-points): 49 s on 4 vCPUs (Intel Xeon)."]}}